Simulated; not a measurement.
{"formula": "Ca3Th2ZrN6", "space_group": "C2/m", "property": "spin–orbit splittings at the band edges", "method": {"name": "r²SCAN with spin–orbit coupling", "program": "dft", "known_error": "In our tests on 11 semiconductors with no atom heavier than tellurium, r²SCAN's split-off energies were typically 5% under the measured ones (in Carrier and Wei, arXiv:cond-mat/0403409), while its gaps are usually too narrow, and its spin splittings have had only one test against measurement (Sakano et al., arXiv:1205.3005)."}, "notes": ["The bands, and so the gap, were made self-consistent with spin–orbit coupling, with no atom moved.", "The crystal has an inversion, which with time reversal keeps every level twofold, so no band's spins are split.", "Coordinates of k are in the reciprocal axes of the conventional cell.", "The remaining notes are on the crystal's structure and ground state.", "The gap in r²SCAN is typically 20 to 30% too narrow, by our tests.", "With spin–orbit coupling a gap in r²SCAN is usually too narrow, so it needn't be nearer the real one than the gap without."], "structure": {"cell": {"a": 15.474, "b": 3.536, "c": 7.048, "beta": 102.35}, "sites": [["Ca", "2a", 0, 0, 0], ["Ca", "4i", 0.3429, 0, 0.6709], ["Th", "4i", 0.3361, 0, 0.1777], ["Zr", "2c", 0, 0, 0.5], ["N", "4i", 0.1479, 0, 0.5784], ["N", "4i", 0.1695, 0, 0.0678], ["N", "4i", 0.4959, 0, 0.2777]], "relaxed_in": "r²SCAN", "starting_structure": "a calculated one from the Alexandria database"}, "values": {"r²SCAN_gap_without_the_coupling_eV": 1.31, "r²SCAN_gap_with_the_coupling_eV": 1.04, "valence_top_at": "zone-boundary point k = (0.5, 0.5, 0)", "conduction_bottom_at": "zone-boundary point k = (1, 0, 0)", "valence_spin_splitting_meV": 0, "valence_spin_splitting_coefficient_α_eV_Å": 0, "conduction_spin_splitting_meV": 0, "conduction_spin_splitting_coefficient_α_eV_Å": 0}, "ground_state": {"method": "r²SCAN", "program": "dft", "energy_above_hull_meV_per_atom": 47, "magnetic_order": "none"}, "notes_on_the_results": {"notes": ["Without the coupling, neither edge is a threefold level that lies clear of the other bands, so no split-off energy is given."]}, "run_times": {"this_property": ["r²SCAN+SOC single point with band energies (12 atoms, 60 k-points, with a search for the band edges over many further k-points): 16 s on 16 vCPUs (Intel Xeon)."]}}